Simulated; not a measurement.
{"formula": "SrZrO3", "space_group": "I4/mcm", "property": "quasiparticle band gap", "method": {"name": "G₀W₀ from r²SCAN, without phonons or spin–orbit coupling, but for the values that name the coupling", "program": "dft", "known_error": "In our tests on 47 oxides of early transition metals, G₀W₀ from r²SCAN was nearly always too wide: by 0.3 eV on average against ten band gaps, and by 1.2 against 37 edges of absorption. With Ti, V or Cr that is probably partly because our basis is incomplete."}, "notes": ["For the gap with spin–orbit coupling, each band edge is moved as the coupling moves it in r²SCAN.", "Excitons absorb light below this gap: by some tens of meV in a covalent semiconductor, by up to several tenths of an eV in an oxide, and by 1 to 4 eV where molecular ions or separate groups, such as NO₂⁻ or VO₄³⁻, hold them.", "The DFT code gives the quasiparticle levels, and our own scripts extrapolate them in plane waves and k-points and interpolate them onto a denser mesh of k-points.", "Coordinates of k are in the reciprocal axes of the conventional cell.", "The remaining notes are on the crystal's structure and ground state.", "A real form can lie above another if it is made at high pressure or temperature. DFT can also misrank two forms, as r²SCAN puts rutile above anatase, and hcp Co above bcc."], "structure": {"cell": {"a": 5.771, "c": 8.358}, "sites": [["Sr", "4b", 0, 0.5, 0.25], ["Zr", "4c", 0, 0, 0], ["O", "4a", 0, 0, 0.25], ["O", "8h", 0.192, 0.692, 0]], "relaxed_in": "r²SCAN", "starting_structure": "a calculated one from the Materials Project"}, "values": {"band_gap_eV": 5.83, "gap_type": "indirect, but nearly direct", "valence_top_at": "zone-boundary point k = (0.5, 0.5, 0)", "conduction_bottom_at": "Γ", "least_direct_gap_eV": 5.91, "least_direct_gap_at": "Γ", "numerical_error_eV": 0.08, "quasiparticle_weight_at_valence_top": 0.76, "quasiparticle_weight_at_conduction_bottom": 0.82, "gap_between_the_same_states_in_r²SCAN_eV": 4.23, "gap_between_the_same_states_with_bare_exchange_eV": 14.4, "band_gap_with_spin_orbit_eV": 5.8, "least_direct_gap_with_spin_orbit_eV": 5.88}, "ground_state": {"method": "r²SCAN", "program": "dft", "energy_above_hull_meV_per_atom": 10, "band_gap_eV": 4.23, "magnetic_order": "none"}, "notes_on_the_results": {"notes": ["On 27 k-points, with the screening and the empty bands cut off at 100 eV, G₀W₀'s gap is an unconverged 5.45 eV. Extrapolating the mesh, from 16 and 27 points, changes that by +0.02 eV. Extrapolating the basis, by runs with harder PAW files and cutoffs of up to 260 eV on a coarser mesh, and by a remainder that is fitted to higher cutoffs in small cells, changes it by +0.36 eV. The numerical error is about ±0.08 eV, mostly from the basis.", "The remaining notes are on the crystal's structure and ground state.", "The crystal lies 10 meV per atom above another structure of this formula, a measured one (COD 1528398) in space group Pnma."]}, "run_times": {"this_property": ["G₀W₀@r²SCAN quasiparticle energies with their ground state, 6 runs (10 atoms): from 9 s (4 k-points, 356 bands, 100 eV screening cutoff) to 34 s (4 k-points, 1,365 bands, 260 eV screening cutoff) on 4 vCPUs (AMD EPYC), summing to 97 s.", "r²SCAN single point with band energies, 2 runs (10 atoms, 75 k-points): 6 s (bands at 2 k-points) and 9 s (bands at 7 k-points) on 4 vCPUs (AMD EPYC).", "r²SCAN+SOC single point with band energies (10 atoms, 75 k-points, with a search for the band edges over many further k-points): 9 s on 16 vCPUs (AMD EPYC).", "Together these used 9.9 vCPU-minutes."]}}